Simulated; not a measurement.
{"formula": "EuSc3S6", "space_group": "P2_1/m", "property": "band gap", "method": {"name": "HSE06, without phonons or spin–orbit coupling", "program": "our DFT code", "known_error": "In our tests on three rock-salt chalcogenides of divalent europium, HSE06's gap was 1 to 1.5 eV narrower than the measured one, and we have no test on its other compounds."}, "notes": ["Whether the gap is direct is judged in the zone of the magnetic cell, which is twice as large as the crystal's primitive cell and folds its bands.", "With divalent europium this gap depends on the code: VASP's is usually about 0.3 eV narrower than our DFT code's.", "HSE06 with spin–orbit coupling isn't set up here for magnets.", "The remaining notes are on the crystal's structure and ground state.", "r²SCAN can make the volume of a compound of divalent Eu 5% too small.", "r²SCAN can choose the wrong magnetic order in a metal."], "caution": "The crystal's structure or ground state is in some doubt; see the notes after the results.", "structure": {"cell": {"a": 10.686, "b": 3.793, "c": 10.877, "beta": 109.45}, "sites": [["Eu", "2e", 0.0512, 0.25, 0.1971], ["Sc", "2e", 0.1593, 0.25, 0.5876], ["Sc", "2e", 0.4449, 0.25, 0.3369], ["Sc", "2e", 0.6815, 0.25, -0.0017], ["S", "2e", 0.1272, 0.25, 0.9641], ["S", "2e", 0.391, 0.25, 0.5567], ["S", "2e", 0.474, 0.25, 0.1129], ["S", "2e", 0.7257, 0.25, 0.7656], ["S", "2e", 0.7934, 0.25, 0.2501], ["S", "2e", 0.9188, 0.25, 0.5868]], "relaxed_in": "r²SCAN", "starting_structure": "a guess, made by putting other elements into a known structure and scaling its cell"}, "values": {"band_gap_eV": 0.06, "gap_type": "indirect, but nearly direct", "least_direct_gap_eV": 0.08, "band_gap_with_spin_orbit_eV": null}, "ground_state": {"method": "r²SCAN", "program": "our DFT code", "energy_above_hull_meV_per_atom": 53, "band_gap_eV": 0.0, "magnetic_order": "antiferromagnetic", "kind_of_order_is_decided_in_this_method": false}, "notes_on_the_results": {"notes": ["The remaining notes are on the crystal's structure and ground state.", "The magnetic order is undecided, since the lowest states are too close to rank with confidence.", "r²SCAN puts europium's filled 4f states too high, which often closes a gap. In that functional the crystal's electrons nearly fill whole bands, so the real one may well be a semiconductor."]}, "run_times": {"this_property": ["Our DFT code, HSE06 single point with band energies, 3 runs (40 atoms, 12 k-points, spin-polarised): from 4.9 min to 6.0 min (both of those: bands at 11 k-points) on 32 vCPUs (Intel Xeon), summing to 16 min.", "Our DFT code, PBEsol+U single point (40 atoms, 6 k-points, spin-polarised): 3.4 min on 4 vCPUs (Intel Xeon).", "Our DFT code, PBEsol+U search for the lowest filling of the orbitals (40 atoms, 6 k-points, spin-polarised, light settings): 7.9 min on 16 vCPUs (Intel Xeon).", "Our DFT code, PBEsol+U single point (40 atoms, 6 k-points, spin-polarised): 44 s on 4 vCPUs (Intel Xeon).", "Together these used 11 vCPU-hours."]}}